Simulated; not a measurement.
{"what": "Modifying a surface, as before an etch: added H, on bare 4H-SiC(11-20)", "coverage": "8 H atoms in the cell, which is 7.5 per nm², or 4 for each (1×1) cell of the unreconstructed face", "series": "The coverage changes, through 2, 4, 8, 12, 16, 20, 24 and 32 in the cell.", "method": "Plane-wave PAW DFT in our DFT code, with a smooth cutoff centred on 570 eV, a Γ-centred 3×3 mesh, a dipole correction, and Gaussian smearing of 0.02 eV, extrapolated to zero. Slabs and gases were relaxed in r²SCAN+rVV10. RPBE, rev-vdW-DF2 and HSE06 are single points on the r²SCAN+rVV10 structures and lattice, and of those only rev-vdW-DF2 has dispersion. The cell keeps the untreated lattice, so a modified layer can be strained. Energies have no zero-point, thermal or spin–orbit terms, and none is a barrier. Each slab's energy had a search for lower electronic states, spin-polarised ones included (a lighter one in HSE06). Each gas is the lowest of a few shapes, in each functional's own lowest spin, which needn't be the measured ground state.", "starting_surface": "C₅₆Si₅₆, over 107.2 Å². The slab was cut from the bulk crystal, with 7 atomic layers and a bare, relaxed back. The lowest 3 are held. The best arrangements from annealing with the learned potential PET-MAD-S were at most 0.01 eV lower in DFT.", "search": "Basin hopping with short anneals, on the learned potentials PET-MAD-XS and PET-MAD-S (1.6), which have no spin, tried 8,230 structures, with the added atoms on the surface, in its bonds and beneath it. The lowest structures with other added elements were also tried here, first on a learned potential. The surface's own atoms could move, but none was added or lost. A structure didn't count if a molecule had come off (but for a hydride that hydrogen bonds hold), if two like added atoms had bonded, if one lay among the held atoms, or if it stood over 6 Å above the starting top. DFT calculated 16 of them and relaxed 10, with PET-MAD-S choosing the optimiser's steps. DFT ranked them without spin, apart from the few that had a search for lower states, and then tried 4 of the others again with spin. The lowest in this cell needn't be the real surface's form, nor one that it can reach.", "known_errors": "This kind's check against measurements passed for structures, and missed for energies and levels. In r²SCAN+rVV10, 25 bond lengths of adatoms on metals, Si and Ge were off by a mean 1.3% (0.03 Å), and the commonest site was right in all 30 layers, though for I on Ni(100) the lowest structure was a rebuilt one, and not the measured overlayer. It overbound H, O, Cl and I on metals by a mean 12% of the bond to the free atom (0.41 eV in 14 cases, against a mark of 8%), and by 28% in the four with a halogen. On those 14, rev-vdW-DF2 erred by 12% and RPBE by 5%. They take the lowest calculated coverage, which can be below the measured one. In r²SCAN+rVV10, eight changes of a work function, ionisation energy or electron affinity were off by a mean 38% (0.51 eV, against a mark of 25%), and 11 of 12 measured signs were right. The largest error was 87% (2.6 eV), for O on diamond, where the search found a rebuilt layer that the real surface needn't have. No binding energy was checked on a semiconductor. Against nine measured enthalpies of reactions among main-group gases, the bare electronic energies were off by a mean 2% (0.16 eV) in r²SCAN+rVV10, 8% in RPBE, 5% in rev-vdW-DF2 and 2% in HSE06. Against four of tungsten's fluorides, which also lack spin–orbit coupling, r²SCAN+rVV10 overbound by a mean 7% (0.9 eV). Removal energies haven't been checked against measurements, and aren't etch rates. They can jump by several eV between coverages, with how well the hole heals. Of about 1,600 whose remaining atoms another calculation also reached, a fifth were over 10% lower with the rest in its lowest known form. RPBE's removal energies can be far below the others'. In one test each on Si, TiN and HfO₂, relaxing the slabs in RPBE at its own volume raised them by 1, 5 and 19% (up to 0.65 eV), which closed under a fifth of that difference. A second search, twice as hard and from another seed, ended over 0.05 eV a cell above or below the first in 3 of 78 plain overlayers, and in 33 of 76 rebuilt layers. Those 33 differed by a median 3% of the mean reaction energy (0.04 eV), and four by over 10%. On the same structures and one k-point, VASP differed from our DFT code by a mean 0.7% in both 173 reaction energies (0.01 eV) and 100 removal energies (0.03 eV).", "lowest_structure_in_r²SCAN+rVV10": "The added atoms lie on the surface, and break none of its back bonds.", "reaction_energies_eV (negative is downhill)": [{"reaction": "1/2 H₂(g) → H(surface)", "mean_from_the_starting_surface": {"r²SCAN+rVV10": -1.29, "RPBE": -1.1, "rev-vdW-DF2": -1.21, "HSE06": -1.29}, "methods_on_its_sign": "they agree", "mean_from_4_to_8_in_the_cell": {"r²SCAN+rVV10": -1.3, "RPBE": -1.1, "rev-vdW-DF2": -1.21, "HSE06": -1.3}}, {"reaction": "H(g) → H(surface)", "mean_from_the_starting_surface": {"r²SCAN+rVV10": -3.62, "RPBE": -3.39, "rev-vdW-DF2": -3.64, "HSE06": -3.56}, "methods_on_its_sign": "they agree"}], "taking_off_an_atom": {"about": "The energy to take one atom of the surface into the gas, alone or with ligands from within 5 Å. PET-MAD-S ranked up to 12 unlike atoms that have enough within that reach, mostly with only their own and the nearest others, and DFT relaxed what the easiest of those left behind. That had no further search, so each value is an upper bound on its reaction's energy in this cell. A lone atom was taken from a modified site. Bonds and moves are net changes, since a like atom can drop into the hole. Only these products were tried.", "from_this_surface": [{"leaves_as": "SiH(g)", "its_unpaired_electrons_in_r²SCAN+rVV10": 1, "energy_eV": {"r²SCAN+rVV10": 7.33, "RPBE": 5.93, "rev-vdW-DF2": 6.67, "HSE06": 7.13}, "methods_on_the_sign": "they agree", "bonds_cut": {"C–Si": 3, "C–H": 1}, "net_bonds_gained_by_the_rest": {"Si–Si": 1, "C–C": 2, "C–Si": -2}, "its_ligands": "It had none of its 1 ligand, and took 1 from other atoms.", "atoms_tried": 11, "largest_move_of_the_rest_Å": 2.33}, {"leaves_as": "SiH₄(g)", "its_unpaired_electrons_in_r²SCAN+rVV10": 0, "energy_eV": {"r²SCAN+rVV10": 7.55, "RPBE": 5.96, "rev-vdW-DF2": 6.85, "HSE06": 7.39}, "methods_on_the_sign": "they agree", "bonds_cut": {"C–Si": 3, "C–H": 2, "Si–H": 1}, "net_bonds_gained_by_the_rest": {"Si–Si": 1, "C–C": 2, "C–Si": -2}, "its_ligands": "It had 1 of its 4 ligands, and took 3 from other atoms.", "atoms_tried": 12, "largest_move_of_the_rest_Å": 2.11}, {"leaves_as": "CH₄(g)", "its_unpaired_electrons_in_r²SCAN+rVV10": 0, "energy_eV": {"r²SCAN+rVV10": 4.88, "RPBE": 3.48, "rev-vdW-DF2": 4.36, "HSE06": 4.67}, "methods_on_the_sign": "they agree", "bonds_cut": {"C–Si": 3, "C–H": 1, "Si–H": 2}, "net_bonds_gained_by_the_rest": {"Si–Si": 2}, "its_ligands": "It had 1 of its 4 ligands, and took 3 from other atoms.", "atoms_tried": 12, "largest_move_of_the_rest_Å": 0.56}], "from_the_starting_surface": [{"leaves_as": "Si(g)", "its_unpaired_electrons_in_r²SCAN+rVV10": 2, "energy_eV": {"r²SCAN+rVV10": 7.31, "RPBE": 6.17, "rev-vdW-DF2": 6.78, "HSE06": 7.17}, "methods_on_the_sign": "they agree", "bonds_cut": {"C–Si": 3}, "net_bonds_gained_by_the_rest": {"C–C": 2, "C–Si": -2}, "atoms_tried": 3, "largest_move_of_the_rest_Å": 2.42, "with_the_rest_in_its_lowest_known_form": {"about": "Another calculation reached a lower structure of the remaining atoms, by taking SiS off the surface with added S (1 in the cell). Getting there from this one may take several hops, which weren't calculated.", "energy_eV": {"r²SCAN+rVV10": 7.08, "RPBE": 5.91, "rev-vdW-DF2": 6.54, "HSE06": 6.98}}}]}, "the_modified_layer": {"about": "All in r²SCAN+rVV10, as means over each group. For the surface's own atoms, two numbers are the values before and after the modification. Bonds are judged by distance. A back bond joins two of the starting surface's atoms, other than H and terminal groups, and counts as broken once it's 25% longer or another atom has gone into it. ICOHP (more negative for a stronger covalent bond, and not a bond energy) and the bond order ICOBI come from our DFT code's own, still provisional projection, and compare only between bonds of the same elements. Bader's charges are left out where their basins are in doubt. Löwdin's depend on the projection, and show only trends.", "added_atoms": [{"atoms": "4 H, bonded to 1 C", "height_over_those_Å": 0.89, "Bader_charge_e": 0.04, "Löwdin_charge_e": 0.22, "H–C": {"length_Å": 1.098, "ICOHP_eV": -7.99, "ICOBI": 0.9}}, {"atoms": "4 H, bonded to 1 Si", "height_over_those_Å": 1.22, "Bader_charge_e": -0.7, "Löwdin_charge_e": -0.1, "H–Si": {"length_Å": 1.485, "ICOHP_eV": -6.38, "ICOBI": 0.9}}], "lowest_and_highest_added_atom_over_the_starting_top_Å": [0.84, 1.24], "mean_distance_to_the_nearest_like_added_atom_Å": {"H": 2.49}, "the_surface's_atoms": [{"atoms": "4 C, bonded to 1 H of the added atoms", "rise_Å": -0.01, "Bader_charge_e": [-2.77, -2.2], "change_of_Löwdin_charge_e": 0.09, "back_bonds_an_atom": {"before": 3.0, "kept": 3.0}, "kept_back_bonds": {"to": "Si", "length_Å": [1.796, 1.873], "ICOHP_eV": [-8.57, -7.21], "ICOBI": [1.022, 0.851]}}, {"atoms": "4 Si, bonded to 1 H of the added atoms", "rise_Å": 0.24, "Bader_charge_e": [2.76, 2.89], "change_of_Löwdin_charge_e": -0.19, "back_bonds_an_atom": {"before": 3.0, "kept": 3.0}, "kept_back_bonds": {"to": "C", "length_Å": [1.794, 1.873], "ICOHP_eV": [-8.5, -7.03], "ICOBI": [1.024, 0.845]}}], "broken_back_bonds_in_the_cell": 0}, "levels_eV": {"about": "The edges are the highest filled and lowest empty levels on the mesh, from the vacuum over the top face. The whole slab's are often states of its untreated back, so the upper half's take only levels with a third or more of their weight above about the starting slab's middle, and can jump by 1 eV or more as a level crosses that share. They are a thin slab's, which may be surface states, and aren't the bulk's ionisation energy or electron affinity.", "edges": {"r²SCAN+rVV10": {"before": {"whole_slab": [-5.64, -4.63], "upper_half": [-5.64, -4.63]}, "after": {"whole_slab": [-5.17, -3.96], "upper_half": [-5.19, -3.58]}}, "HSE06": {"before": {"whole_slab": [-5.95, -4.39], "upper_half": [-5.95, -4.39]}, "after": {"whole_slab": [-5.49, -3.73], "upper_half": [-5.53, -3.31]}}}, "rise_of_the_vacuum_level_over_the_held_atoms'_potential": {"r²SCAN+rVV10": -0.56, "RPBE": -0.52, "rev-vdW-DF2": -0.57, "HSE06": -0.55}}, "other_structures": {"others_that_r²SCAN+rVV10_relaxed_to_within_0.01_to_0.2_eV_a_cell": 1, "some_with_other_sites_or_bonds (which needn't be the next lowest)": [{"r²SCAN+rVV10_energy_above_this_one_eV_a_cell": 1.79, "added_atoms": "6 H bonded to 1 C; 2 H bonded to 1 Si. Broken bonds of the surface's own: 1."}]}, "structure": {"about": "Relaxed in r²SCAN+rVV10, in Cartesian Å, and without its 64 deepest atoms.", "cell": [[10.652, 0.0, 0.0], [0.0, 10.068, 0.0], [0.0, 0.0, 29.0]], "added": ["H 9.96 5.50 12.53", "H 7.79 8.02 12.52", "H 4.65 5.52 12.51", "H 6.02 0.47 12.50", "H 0.50 2.77 12.15", "H 5.81 2.78 12.15", "H 7.61 5.30 12.14", "H 4.82 7.84 12.13"], "others": ["Si 0.05 5.08 11.31", "Si 5.30 10.06 11.29", "Si 7.11 7.55 11.29", "Si 5.33 5.06 11.27", "C 0.00 3.20 11.26", "C 5.31 3.19 11.26", "C 0.03 8.20 11.25", "C 7.09 5.67 11.25", "C 5.35 8.20 11.24", "C 1.75 5.71 11.19", "C 3.60 0.66 11.18", "C 8.93 0.67 11.17", "Si 3.68 2.38 11.03", "Si 10.50 9.92 11.02", "Si 1.62 7.44 11.01", "Si 9.04 2.39 10.99", "Si 9.76 7.53 9.78", "Si 2.67 5.06 9.76", "Si 2.68 10.07 9.75", "C 9.76 5.64 9.74", "Si 7.97 10.05 9.74", "C 7.99 8.18 9.74", "C 6.22 0.62 9.74", "C 0.92 0.64 9.73", "Si 8.00 5.05 9.73", "Si 4.46 7.55 9.73", "C 4.45 5.66 9.73", "C 7.98 3.16 9.72", "Si 6.22 2.49 9.72", "C 2.66 3.17 9.72", "Si 0.91 2.52 9.72", "C 2.70 8.19 9.71", "Si 0.01 5.04 8.20", "Si 7.11 7.55 8.19", "Si 5.33 5.03 8.19", "Si 5.32 10.06 8.19", "C 0.00 3.14 8.19", "C 5.33 3.14 8.19", "C 7.11 5.65 8.19", "C 10.65 8.16 8.19", "C 5.33 8.17 8.18", "C 1.79 5.65 8.18", "C 3.55 0.61 8.17", "C 8.87 0.61 8.17", "Si 1.78 7.54 8.17", "Si 10.64 10.04 8.17", "Si 3.56 2.50 8.16", "Si 8.88 2.49 8.16"]}, "run_times": ["r²SCAN+rVV10 relaxation of the starting surface in our DFT code, with other functionals' single points (112 atoms): 855 s on 16 vCPUs (Intel Xeon).", "r²SCAN+rVV10 relaxations of a gas in our DFT code, with other functionals' single points, 6 runs (1 to 5 atoms): 29 to 682 s each on 8 vCPUs (AMD EPYC).", "relaxations with the treatment undone, on the learned potential PET-MAD-S (1.6): 50 s on 16 vCPUs (Intel Xeon).", "r²SCAN+rVV10 relaxations of the surfaces that products leave behind, in our DFT code, with other functionals' single points, 3 runs (111 to 118 atoms): 4,092 to 9,843 s each on 16 vCPUs (AMD EPYC, AMD EPYC 9755, Intel Xeon).", "HSE06 single points in our DFT code, from r²SCAN+rVV10's states, 3 runs (112 to 120 atoms): 40 to 111 s each on one H100.", "basin hopping on the learned potentials PET-MAD-XS and PET-MAD-S (1.6), 2 runs (120 atoms): 1,939 to 1,963 s each on 16 vCPUs (AMD EPYC).", "r²SCAN+rVV10 relaxations of a coverage's candidates in our DFT code, with other functionals' single points, 2 runs (120 atoms): 3,242 to 4,738 s each on 16 vCPUs (AMD EPYC 9755, Intel Xeon).", "relaxations with a learned potential, and not DFT (120 atoms): 1 s on one shared H100."]}